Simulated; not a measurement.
{"series": "An insertion into one of a surface atom's bonds (the etchant: CF₂; the surface: amorphous SiO₂ with 4.1 F per nm²; the site: 1; the atom's end groups at first: F; the kind of bond: one to the solid; the earlier steps' gas: HF)", "what_changes": "the number of earlier steps on that atom", "about": "These values are gathered from the members' own records, and the series may have further members that aren't given here. A pair of members is compared in the methods that have both. The methods disagree on it if two put it in opposite orders, each by more than any stated margin, and it's otherwise too close to tell if one is within that margin. Signs are counted likewise. A percentage is null where the mean size is within the margin. Agreement between methods doesn't show that they're right.", "quantities": [{"quantity": "the barrier from the lowest earlier minimum on the surface to the saddle, in eV", "methods_and_checks": ["Plane-wave PAW DFT on slabs in VASP 6.6.1, with no zero-point terms. A learned potential proposed the structures, r²SCAN+rVV10 converged them, and any other method is a single point on those. Where 17 saddles from the same search were set against experiments, mostly for small molecules on silicon and metals, r²SCAN+rVV10's energy from the gas was off by 0.38 eV on average (70% of their mean size), and too low in 16. Against seven measured activation energies of eliminations from silanes, halodisilanes and germanes in the gas, r²SCAN+rVV10 with zero-point terms was off by 0.18 eV on average (8%), and missed our mark on the changes between like reactions (0.28 eV off, or about 100% of their mean size). On those molecules ωB97M-V (7%) and CCSD(T) (5%) met our marks. These checks, and any counts of repeated searches, are from calculations in our DFT code, another code. The quickest 26 of 28 steps that were searched afresh in both codes had the same sort of outcome, though in one a search found only a part of the path. Their r²SCAN+rVV10 barriers and other energies differed by a mean 0.018 eV (under 2%), and by at most 0.05 eV but for two reaction energies (0.13 and 0.28 eV), whose searches probably found different products. The other 2 weren't compared. RPBE has no dispersion term, so can put a state that dispersion binds, as it does a large adsorbed molecule, far too high. The methods' agreement is therefore also counted without it. A value “on a cluster” is a hybrid's on the slab, corrected to the named method on a cluster that is cut from it, and so isn't independent of that hybrid's."], "members": [{"member": "0, (*O)₃SiF, bond to *O (a back bond)", "note": "Its own record lists a doubt.", "r²SCAN+rVV10": 0.61, "CCSD(T) on a cluster": 0.99, "HSE06-D3(BJ)": 0.68, "rev-vdW-DF2": 0.55, "RPBE": 0.44, "ωB97M-V on a cluster": 0.88}, {"member": "1, (*O)₂SiF₂, bond to *O (a back bond)", "note": "Its own record lists a doubt.", "r²SCAN+rVV10": 0.51, "CCSD(T) on a cluster": 0.93, "HSE06-D3(BJ)": 0.61, "rev-vdW-DF2": 0.48, "RPBE": 0.73, "ωB97M-V on a cluster": 0.82}, {"member": "2, (*O)SiF₃, bond to *O (a back bond)", "note": "Its own record lists a doubt.", "r²SCAN+rVV10": 0.71, "CCSD(T) on a cluster": 1.27, "HSE06-D3(BJ)": 0.92, "rev-vdW-DF2": 0.83, "RPBE": 1.46, "ωB97M-V on a cluster": 1.13}], "agreement": {"margin": 0.03, "all methods but CCSD(T) on a cluster and RPBE and ωB97M-V on a cluster": {"on_each_member's_sign": {"agree": 3, "disagree": 0}, "on_each_pair's_order": {"agree": 3, "disagree": 0}}, "all methods": {"on_each_member's_sign": {"agree": 3, "disagree": 0}, "on_each_pair's_order": {"agree": 2, "disagree": 1}}, "HSE06-D3(BJ) against r²SCAN+rVV10": {"on_each_member's_sign": {"agree": 3, "disagree": 0}, "on_each_pair's_order": {"agree": 3, "disagree": 0}, "mean_difference": 0.127, "mean_absolute_difference_as_percent_of_the_mean_size": 20.8, "mean_absolute_difference_in_changes_between_members_as_percent_of_their_mean_size": 70.0}, "rev-vdW-DF2 against r²SCAN+rVV10": {"on_each_member's_sign": {"agree": 3, "disagree": 0}, "on_each_pair's_order": {"agree": 3, "disagree": 0}, "mean_difference": 0.01, "mean_absolute_difference_as_percent_of_the_mean_size": 11.5, "mean_absolute_difference_in_changes_between_members_as_percent_of_their_mean_size": 90.0}, "CCSD(T) on a cluster against r²SCAN+rVV10": {"on_each_member's_sign": {"agree": 3, "disagree": 0}, "on_each_pair's_order": {"agree": 3, "disagree": 0}, "mean_difference": 0.453, "mean_absolute_difference_as_percent_of_the_mean_size": 74.3, "mean_absolute_difference_in_changes_between_members_as_percent_of_their_mean_size": 90.0}, "RPBE against r²SCAN+rVV10": {"on_each_member's_sign": {"agree": 3, "disagree": 0}, "on_each_pair's_order": {"agree": 2, "disagree": 1}, "mean_difference": 0.267, "mean_absolute_difference_as_percent_of_the_mean_size": 62.3, "mean_absolute_difference_in_changes_between_members_as_percent_of_their_mean_size": 460.0}, "ωB97M-V on a cluster against r²SCAN+rVV10": {"on_each_member's_sign": {"agree": 3, "disagree": 0}, "on_each_pair's_order": {"agree": 3, "disagree": 0}, "mean_difference": 0.333, "mean_absolute_difference_as_percent_of_the_mean_size": 54.6, "mean_absolute_difference_in_changes_between_members_as_percent_of_their_mean_size": 75.0}}}, {"quantity": "the largest rise on the whole way from the reactants to the products, any desorption included, in eV", "methods_and_checks": ["Plane-wave PAW DFT on slabs in VASP 6.6.1, with no zero-point terms. A learned potential proposed the structures, r²SCAN+rVV10 converged them, and any other method is a single point on those. Where 17 saddles from the same search were set against experiments, mostly for small molecules on silicon and metals, r²SCAN+rVV10's energy from the gas was off by 0.38 eV on average (70% of their mean size), and too low in 16. Against seven measured activation energies of eliminations from silanes, halodisilanes and germanes in the gas, r²SCAN+rVV10 with zero-point terms was off by 0.18 eV on average (8%), and missed our mark on the changes between like reactions (0.28 eV off, or about 100% of their mean size). On those molecules ωB97M-V (7%) and CCSD(T) (5%) met our marks. These checks, and any counts of repeated searches, are from calculations in our DFT code, another code. The quickest 26 of 28 steps that were searched afresh in both codes had the same sort of outcome, though in one a search found only a part of the path. Their r²SCAN+rVV10 barriers and other energies differed by a mean 0.018 eV (under 2%), and by at most 0.05 eV but for two reaction energies (0.13 and 0.28 eV), whose searches probably found different products. The other 2 weren't compared. RPBE has no dispersion term, so can put a state that dispersion binds, as it does a large adsorbed molecule, far too high. The methods' agreement is therefore also counted without it. A value “on a cluster” is a hybrid's on the slab, corrected to the named method on a cluster that is cut from it, and so isn't independent of that hybrid's."], "members": [{"member": "0, (*O)₃SiF, bond to *O (a back bond)", "note": "Its own record lists a doubt.", "r²SCAN+rVV10": 0.61, "CCSD(T) on a cluster": 0.99, "HSE06-D3(BJ)": 0.68, "rev-vdW-DF2": 0.55, "RPBE": 0.72, "ωB97M-V on a cluster": 0.88}, {"member": "1, (*O)₂SiF₂, bond to *O (a back bond)", "note": "Its own record lists a doubt.", "r²SCAN+rVV10": 0.51, "CCSD(T) on a cluster": 0.93, "HSE06-D3(BJ)": 0.61, "rev-vdW-DF2": 0.48, "RPBE": 0.89, "ωB97M-V on a cluster": 0.82}, {"member": "2, (*O)SiF₃, bond to *O (a back bond)", "note": "Its own record lists a doubt.", "r²SCAN+rVV10": 0.71, "CCSD(T) on a cluster": 1.27, "HSE06-D3(BJ)": 0.92, "rev-vdW-DF2": 0.83, "RPBE": 1.6, "ωB97M-V on a cluster": 1.13}], "agreement": {"margin": 0.03, "all methods but CCSD(T) on a cluster and RPBE and ωB97M-V on a cluster": {"on_each_member's_sign": {"agree": 3, "disagree": 0}, "on_each_pair's_order": {"agree": 3, "disagree": 0}}, "all methods": {"on_each_member's_sign": {"agree": 3, "disagree": 0}, "on_each_pair's_order": {"agree": 2, "disagree": 1}}, "HSE06-D3(BJ) against r²SCAN+rVV10": {"on_each_member's_sign": {"agree": 3, "disagree": 0}, "on_each_pair's_order": {"agree": 3, "disagree": 0}, "mean_difference": 0.127, "mean_absolute_difference_as_percent_of_the_mean_size": 20.8, "mean_absolute_difference_in_changes_between_members_as_percent_of_their_mean_size": 70.0}, "rev-vdW-DF2 against r²SCAN+rVV10": {"on_each_member's_sign": {"agree": 3, "disagree": 0}, "on_each_pair's_order": {"agree": 3, "disagree": 0}, "mean_difference": 0.01, "mean_absolute_difference_as_percent_of_the_mean_size": 11.5, "mean_absolute_difference_in_changes_between_members_as_percent_of_their_mean_size": 90.0}, "CCSD(T) on a cluster against r²SCAN+rVV10": {"on_each_member's_sign": {"agree": 3, "disagree": 0}, "on_each_pair's_order": {"agree": 3, "disagree": 0}, "mean_difference": 0.453, "mean_absolute_difference_as_percent_of_the_mean_size": 74.3, "mean_absolute_difference_in_changes_between_members_as_percent_of_their_mean_size": 90.0}, "RPBE against r²SCAN+rVV10": {"on_each_member's_sign": {"agree": 3, "disagree": 0}, "on_each_pair's_order": {"agree": 2, "disagree": 1}, "mean_difference": 0.46, "mean_absolute_difference_as_percent_of_the_mean_size": 75.4, "mean_absolute_difference_in_changes_between_members_as_percent_of_their_mean_size": 390.0}, "ωB97M-V on a cluster against r²SCAN+rVV10": {"on_each_member's_sign": {"agree": 3, "disagree": 0}, "on_each_pair's_order": {"agree": 3, "disagree": 0}, "mean_difference": 0.333, "mean_absolute_difference_as_percent_of_the_mean_size": 54.6, "mean_absolute_difference_in_changes_between_members_as_percent_of_their_mean_size": 75.0}}}, {"quantity": "the saddle's energy from the gas, in eV", "methods_and_checks": ["Plane-wave PAW DFT on slabs in VASP 6.6.1, with no zero-point terms. A learned potential proposed the structures, r²SCAN+rVV10 converged them, and any other method is a single point on those. Where 17 saddles from the same search were set against experiments, mostly for small molecules on silicon and metals, r²SCAN+rVV10's energy from the gas was off by 0.38 eV on average (70% of their mean size), and too low in 16. Against seven measured activation energies of eliminations from silanes, halodisilanes and germanes in the gas, r²SCAN+rVV10 with zero-point terms was off by 0.18 eV on average (8%), and missed our mark on the changes between like reactions (0.28 eV off, or about 100% of their mean size). On those molecules ωB97M-V (7%) and CCSD(T) (5%) met our marks. These checks, and any counts of repeated searches, are from calculations in our DFT code, another code. The quickest 26 of 28 steps that were searched afresh in both codes had the same sort of outcome, though in one a search found only a part of the path. Their r²SCAN+rVV10 barriers and other energies differed by a mean 0.018 eV (under 2%), and by at most 0.05 eV but for two reaction energies (0.13 and 0.28 eV), whose searches probably found different products. The other 2 weren't compared. RPBE has no dispersion term, so can put a state that dispersion binds, as it does a large adsorbed molecule, far too high. The methods' agreement is therefore also counted without it. A value “on a cluster” is a hybrid's on the slab, corrected to the named method on a cluster that is cut from it, and so isn't independent of that hybrid's."], "members": [{"member": "0, (*O)₃SiF, bond to *O (a back bond)", "note": "Its own record lists a doubt.", "r²SCAN+rVV10": 0.26, "CCSD(T) on a cluster": 0.73, "HSE06-D3(BJ)": 0.43, "rev-vdW-DF2": 0.26, "RPBE": 0.72, "ωB97M-V on a cluster": 0.61}, {"member": "1, (*O)₂SiF₂, bond to *O (a back bond)", "note": "Its own record lists a doubt.", "r²SCAN+rVV10": 0.23, "CCSD(T) on a cluster": 0.71, "HSE06-D3(BJ)": 0.38, "rev-vdW-DF2": 0.27, "RPBE": 0.89, "ωB97M-V on a cluster": 0.59}, {"member": "2, (*O)SiF₃, bond to *O (a back bond)", "note": "Its own record lists a doubt.", "r²SCAN+rVV10": 0.41, "CCSD(T) on a cluster": 1.05, "HSE06-D3(BJ)": 0.69, "rev-vdW-DF2": 0.59, "RPBE": 1.6, "ωB97M-V on a cluster": 0.9}], "agreement": {"margin": 0.03, "all methods but CCSD(T) on a cluster and RPBE and ωB97M-V on a cluster": {"on_each_member's_sign": {"agree": 3, "disagree": 0}, "on_each_pair's_order": {"agree": 2, "disagree": 0, "too_close_to_tell": 1}}, "all methods": {"on_each_member's_sign": {"agree": 3, "disagree": 0}, "on_each_pair's_order": {"agree": 2, "disagree": 1}}, "HSE06-D3(BJ) against r²SCAN+rVV10": {"on_each_member's_sign": {"agree": 3, "disagree": 0}, "on_each_pair's_order": {"agree": 2, "disagree": 0, "too_close_to_tell": 1}, "mean_difference": 0.2, "mean_absolute_difference_as_percent_of_the_mean_size": 66.7, "mean_absolute_difference_in_changes_between_members_as_percent_of_their_mean_size": 72.2}, "rev-vdW-DF2 against r²SCAN+rVV10": {"on_each_member's_sign": {"agree": 3, "disagree": 0}, "on_each_pair's_order": {"agree": 2, "disagree": 0, "too_close_to_tell": 1}, "mean_difference": 0.0733, "mean_absolute_difference_as_percent_of_the_mean_size": 24.4, "mean_absolute_difference_in_changes_between_members_as_percent_of_their_mean_size": 100.0}, "CCSD(T) on a cluster against r²SCAN+rVV10": {"on_each_member's_sign": {"agree": 3, "disagree": 0}, "on_each_pair's_order": {"agree": 2, "disagree": 0, "too_close_to_tell": 1}, "mean_difference": 0.53, "mean_absolute_difference_as_percent_of_the_mean_size": 176.7, "mean_absolute_difference_in_changes_between_members_as_percent_of_their_mean_size": 94.4}, "RPBE against r²SCAN+rVV10": {"on_each_member's_sign": {"agree": 3, "disagree": 0}, "on_each_pair's_order": {"agree": 2, "disagree": 0, "too_close_to_tell": 1}, "mean_difference": 0.77, "mean_absolute_difference_as_percent_of_the_mean_size": 256.7, "mean_absolute_difference_in_changes_between_members_as_percent_of_their_mean_size": 405.6}, "ωB97M-V on a cluster against r²SCAN+rVV10": {"on_each_member's_sign": {"agree": 3, "disagree": 0}, "on_each_pair's_order": {"agree": 2, "disagree": 0, "too_close_to_tell": 1}, "mean_difference": 0.4, "mean_absolute_difference_as_percent_of_the_mean_size": 133.3, "mean_absolute_difference_in_changes_between_members_as_percent_of_their_mean_size": 77.8}}}, {"quantity": "the adsorption energy, in eV", "methods_and_checks": ["Plane-wave PAW DFT on slabs in VASP 6.6.1, with no zero-point terms. A learned potential proposed the structures, r²SCAN+rVV10 converged them, and any other method is a single point on those. Where 17 saddles from the same search were set against experiments, mostly for small molecules on silicon and metals, r²SCAN+rVV10's energy from the gas was off by 0.38 eV on average (70% of their mean size), and too low in 16. Against seven measured activation energies of eliminations from silanes, halodisilanes and germanes in the gas, r²SCAN+rVV10 with zero-point terms was off by 0.18 eV on average (8%), and missed our mark on the changes between like reactions (0.28 eV off, or about 100% of their mean size). On those molecules ωB97M-V (7%) and CCSD(T) (5%) met our marks. These checks, and any counts of repeated searches, are from calculations in our DFT code, another code. The quickest 26 of 28 steps that were searched afresh in both codes had the same sort of outcome, though in one a search found only a part of the path. Their r²SCAN+rVV10 barriers and other energies differed by a mean 0.018 eV (under 2%), and by at most 0.05 eV but for two reaction energies (0.13 and 0.28 eV), whose searches probably found different products. The other 2 weren't compared. RPBE has no dispersion term, so can put a state that dispersion binds, as it does a large adsorbed molecule, far too high. The methods' agreement is therefore also counted without it. A value “on a cluster” is a hybrid's on the slab, corrected to the named method on a cluster that is cut from it, and so isn't independent of that hybrid's."], "members": [{"member": "0, (*O)₃SiF, bond to *O (a back bond)", "note": "Its own record lists a doubt.", "r²SCAN+rVV10": -0.35, "CCSD(T) on a cluster": -0.26, "HSE06-D3(BJ)": -0.26, "rev-vdW-DF2": -0.28, "RPBE": 0.28, "ωB97M-V on a cluster": -0.27}, {"member": "1, (*O)₂SiF₂, bond to *O (a back bond)", "note": "Its own record lists a doubt.", "r²SCAN+rVV10": -0.28, "CCSD(T) on a cluster": -0.22, "HSE06-D3(BJ)": -0.23, "rev-vdW-DF2": -0.21, "RPBE": 0.15, "ωB97M-V on a cluster": -0.23}, {"member": "2, (*O)SiF₃, bond to *O (a back bond)", "note": "Its own record lists a doubt.", "r²SCAN+rVV10": -0.3, "CCSD(T) on a cluster": -0.23, "HSE06-D3(BJ)": -0.23, "rev-vdW-DF2": -0.24, "RPBE": 0.14, "ωB97M-V on a cluster": -0.23}], "agreement": {"margin": 0.03, "all methods but CCSD(T) on a cluster and RPBE and ωB97M-V on a cluster": {"on_each_member's_sign": {"agree": 3, "disagree": 0}, "on_each_pair's_order": {"agree": 0, "disagree": 0, "too_close_to_tell": 3}}, "all methods": {"on_each_member's_sign": {"agree": 0, "disagree": 3}, "on_each_pair's_order": {"agree": 0, "disagree": 2, "too_close_to_tell": 1}}, "HSE06-D3(BJ) against r²SCAN+rVV10": {"on_each_member's_sign": {"agree": 3, "disagree": 0}, "on_each_pair's_order": {"agree": 0, "disagree": 0, "too_close_to_tell": 3}, "mean_difference": 0.07, "mean_absolute_difference_as_percent_of_the_mean_size": 22.6, "mean_absolute_difference_in_changes_between_members_as_percent_of_their_mean_size": 57.1}, "rev-vdW-DF2 against r²SCAN+rVV10": {"on_each_member's_sign": {"agree": 3, "disagree": 0}, "on_each_pair's_order": {"agree": 2, "disagree": 0, "too_close_to_tell": 1}, "mean_difference": 0.0667, "mean_absolute_difference_as_percent_of_the_mean_size": 21.5, "mean_absolute_difference_in_changes_between_members_as_percent_of_their_mean_size": 14.3}, "CCSD(T) on a cluster against r²SCAN+rVV10": {"on_each_member's_sign": {"agree": 3, "disagree": 0}, "on_each_pair's_order": {"agree": 1, "disagree": 0, "too_close_to_tell": 2}, "mean_difference": 0.0733, "mean_absolute_difference_as_percent_of_the_mean_size": 23.7, "mean_absolute_difference_in_changes_between_members_as_percent_of_their_mean_size": 42.9}, "RPBE against r²SCAN+rVV10": {"on_each_member's_sign": {"agree": 0, "disagree": 3}, "on_each_pair's_order": {"agree": 0, "disagree": 2, "too_close_to_tell": 1}, "mean_difference": 0.5, "mean_absolute_difference_as_percent_of_the_mean_size": 161.3, "mean_absolute_difference_in_changes_between_members_as_percent_of_their_mean_size": 285.7}, "ωB97M-V on a cluster against r²SCAN+rVV10": {"on_each_member's_sign": {"agree": 3, "disagree": 0}, "on_each_pair's_order": {"agree": 2, "disagree": 0, "too_close_to_tell": 1}, "mean_difference": 0.0667, "mean_absolute_difference_as_percent_of_the_mean_size": 21.5, "mean_absolute_difference_in_changes_between_members_as_percent_of_their_mean_size": 42.9}}}, {"quantity": "the reaction energy, in eV", "methods_and_checks": ["Plane-wave PAW DFT on slabs in VASP 6.6.1, with no zero-point terms. A learned potential proposed the structures, r²SCAN+rVV10 converged them, and any other method is a single point on those. Where 17 saddles from the same search were set against experiments, mostly for small molecules on silicon and metals, r²SCAN+rVV10's energy from the gas was off by 0.38 eV on average (70% of their mean size), and too low in 16. Against seven measured activation energies of eliminations from silanes, halodisilanes and germanes in the gas, r²SCAN+rVV10 with zero-point terms was off by 0.18 eV on average (8%), and missed our mark on the changes between like reactions (0.28 eV off, or about 100% of their mean size). On those molecules ωB97M-V (7%) and CCSD(T) (5%) met our marks. These checks, and any counts of repeated searches, are from calculations in our DFT code, another code. The quickest 26 of 28 steps that were searched afresh in both codes had the same sort of outcome, though in one a search found only a part of the path. Their r²SCAN+rVV10 barriers and other energies differed by a mean 0.018 eV (under 2%), and by at most 0.05 eV but for two reaction energies (0.13 and 0.28 eV), whose searches probably found different products. The other 2 weren't compared. RPBE has no dispersion term, so can put a state that dispersion binds, as it does a large adsorbed molecule, far too high. The methods' agreement is therefore also counted without it. A value “on a cluster” is a hybrid's on the slab, corrected to the named method on a cluster that is cut from it, and so isn't independent of that hybrid's."], "members": [{"member": "0, (*O)₃SiF, bond to *O (a back bond)", "note": "Its own record lists a doubt.", "r²SCAN+rVV10": -1.39, "CCSD(T) on a cluster": -1.08, "HSE06-D3(BJ)": -1.41, "rev-vdW-DF2": -1.34, "RPBE": -0.96, "ωB97M-V on a cluster": -1.17}, {"member": "1, (*O)₂SiF₂, bond to *O (a back bond)", "note": "Its own record lists a doubt. It's to the lowest product found, which is at another bond or site than the path. The path's own is -0.89 eV in r²SCAN+rVV10. In the lowest product F100 lies 2.5 Å under Si74, where it may not get directly from the gas.", "r²SCAN+rVV10": -1.12, "HSE06-D3(BJ)": -1.03, "rev-vdW-DF2": -1.07, "RPBE": -0.4}, {"member": "2, (*O)SiF₃, bond to *O (a back bond)", "note": "Its own record lists a doubt. It's to the lowest product found. The path's own is -0.56 eV in r²SCAN+rVV10. In the lowest product F101 lies 2.5 Å under Si74, where it may not get directly from the gas. In the lowest product F102 lies 2.5 Å under Si74, where it may not get directly from the gas.", "r²SCAN+rVV10": -1.14, "HSE06-D3(BJ)": -1.03, "rev-vdW-DF2": -1.09, "RPBE": -0.48}], "agreement": {"margin": 0.03, "all methods but CCSD(T) on a cluster and RPBE and ωB97M-V on a cluster": {"on_each_member's_sign": {"agree": 3, "disagree": 0}, "on_each_pair's_order": {"agree": 2, "disagree": 0, "too_close_to_tell": 1}}, "all methods": {"on_each_member's_sign": {"agree": 3, "disagree": 0}, "on_each_pair's_order": {"agree": 2, "disagree": 0, "too_close_to_tell": 1}}, "HSE06-D3(BJ) against r²SCAN+rVV10": {"on_each_member's_sign": {"agree": 3, "disagree": 0}, "on_each_pair's_order": {"agree": 2, "disagree": 0, "too_close_to_tell": 1}, "mean_difference": 0.06, "mean_absolute_difference_as_percent_of_the_mean_size": 6.0, "mean_absolute_difference_in_changes_between_members_as_percent_of_their_mean_size": 48.1}, "rev-vdW-DF2 against r²SCAN+rVV10": {"on_each_member's_sign": {"agree": 3, "disagree": 0}, "on_each_pair's_order": {"agree": 2, "disagree": 0, "too_close_to_tell": 1}, "mean_difference": 0.05, "mean_absolute_difference_as_percent_of_the_mean_size": 4.1, "mean_absolute_difference_in_changes_between_members_as_percent_of_their_mean_size": 0.0}, "RPBE against r²SCAN+rVV10": {"on_each_member's_sign": {"agree": 3, "disagree": 0}, "on_each_pair's_order": {"agree": 2, "disagree": 0, "too_close_to_tell": 1}, "mean_difference": 0.603, "mean_absolute_difference_as_percent_of_the_mean_size": 49.6, "mean_absolute_difference_in_changes_between_members_as_percent_of_their_mean_size": 107.4}}}]}